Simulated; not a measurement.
{"formula": "Gd3WO6(BO3)", "space_group": "P6_3", "property": "magnetic ground state among collinear orders", "method": {"name": "r²SCAN", "program": "dft", "known_error": "On compounds whose moments are Gd's in our tests, it told rightly whether a magnet has a net moment or is an antiferromagnet in 74 of 88, and gave a net moment to 14 of the 68 antiferromagnets. Its competing phases and elements may have used one too. Put on one zero, their energies agreed within 0.13 meV per atom in nine of ten, but about one magnetic run in fifty ended in another state."}, "notes": ["The moments are spins alone, and a site's is that within a sphere whose radius is about 0.4 of its atom's shortest bond.", "The values with spin–orbit coupling rest on a further run, with no atom moved and the spins started along c. All the others leave it out.", "In a wide-gap oxide of Ti, V, Nb, Ta, Mo or W, the gap in r²SCAN is typically 0 to 15% below the measured edge of absorption, by our tests."], "caution": "Some of these results are doubtful; see the notes after them.", "structure": {"cell": {"a": 8.555, "c": 5.414}, "sites": [["Gd", "6c", 0.083, 0.3583, 0], ["W", "2b", "1/3", "2/3", 0.4585], ["B", "2a", 0, 0, 0.3376], ["O", "6c", 0.0507, 0.1793, 0.3465], ["O", "6c", 0.1353, 0.619, 0.2282], ["O", "6c", 0.1988, 0.7312, 0.6648]], "relaxed_in": "r²SCAN", "starting_structure": "a calculated one from the Materials Project"}, "values": {"magnetic_order": "ferrimagnetic", "kind_of_order_is_decided_in_this_method": false, "net_moment_μB_per_formula_unit": 7.0, "magnetisation_T": 0.48, "site_moments_μB": {"Gd": [6.86, -6.86]}, "with_spin_orbit": {"sizes_of_spin_moments_μB": {"Gd": 6.83}, "net_spin_moment_μB_per_formula_unit": 6.97}, "without_it_on_the_same_k_points": {"sizes_of_spin_moments_μB": {"Gd": 6.86}, "net_spin_moment_μB_per_formula_unit": 7.0}, "list_of_orders": [{"order": "spins opposed in all of the Gd–Gd pairs at 3.88 Å, 1/3 at 4.32 Å and none at 4.81 Å", "energy_meV_per_magnetic_atom": -0.4}, {"order": "the ground state's order (spins opposed in 2/3 of the Gd–Gd pairs at 3.88 Å, none at 4.32 Å and 2/3 at 4.81 Å)", "energy_meV_per_magnetic_atom": -0.3}, {"order": "spins opposed in 2/3 of the Gd–Gd pairs at 3.88 Å, 1/3 at 4.32 Å and 2/3 at 4.81 Å", "energy_meV_per_magnetic_atom": -0.3}, {"order": "spins opposed in all of the Gd–Gd pairs at 3.88 Å, all at 4.32 Å and none at 4.81 Å", "energy_meV_per_magnetic_atom": -0.2}, {"order": "parallel spins", "energy_meV_per_magnetic_atom": 0}]}, "ground_state": {"method": "r²SCAN", "program": "dft", "energy_above_hull_meV_per_atom": 0}, "notes_on_the_results": {"notes": ["By their coarse meshes of k-points, the list's energies can be several meV off.", "The lowest orders that were compared lie within 1 meV per magnetic atom of each other, so in this method the crystal would order only below about 10 K, if at all, unless other pairs of spins couple more strongly.", "The magnetic order is undecided, since the lowest states are too close to rank with confidence. One of them has opposed spins and no net moment, and the values are for another. Spins are opposed in 2/3 of the Gd–Gd pairs at 3.88 Å and in 2/3 at 4.21 Å. The pairs that O bridges at over 140° are Gd–O–Gd at 4.81 Å (142°), 2/3 opposed.", "No state is clearly lower than this one, of those found from 13 collinear starts. The list's distances and energies, per Gd, are from rougher runs with fewer k-points, on the structure relaxed from parallel spins. With the full k-points, and relaxed only where that promised a gain, this state lies 0.3 meV per Gd below parallel spins. Relaxing this order promised next to no gain, so its structure is the one to which the parallel start relaxed. The gap depends on the order: in r²SCAN and on the same k-points, another state, with opposed spins and no net moment, has a gap that is 0.07 eV wider. The list leaves out further states, from −0.2 up."]}}